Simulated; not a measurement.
{"formula": "SrCd(OH)2Cl2", "space_group": "P3m1", "property": "refractive index and optical absorption", "method": {"name": "r²SCAN+rVV10 by independent particles, moved to HSE06's gap, without excitons, local fields, phonons or spin–orbit coupling", "program": "dft", "known_error": "In our tests on 54 crystals with direct gaps over 1.2 eV, it missed the refractive index measured below the gap by 3% on average, while Abbe numbers were about a quarter too high, and absorption near the edge was often only half the measured."}, "notes": ["The remaining notes are on the crystal's structure and ground state.", "The gap in r²SCAN+rVV10 is typically 20 to 30% too narrow, by our tests."], "structure": {"cell": {"a": 3.91, "c": 9.817}, "sites": [["Sr", "1a", 0, 0, 0], ["Cd", "1b", "1/3", "2/3", 0.4963], ["O", "1c", "2/3", "1/3", 0.0818], ["O", "1c", "2/3", "1/3", 0.5569], ["H", "1c", "2/3", "1/3", 0.1803], ["H", "1c", "2/3", "1/3", 0.6556], ["Cl", "1a", 0, 0, 0.3276], ["Cl", "1b", "1/3", "2/3", 0.8037]], "relaxed_in": "r²SCAN+rVV10", "starting_structure": "a calculated one from the Open Quantum Materials Database"}, "values": {"refractive_index_at_long_wavelengths": 1.75, "electronic_permittivity": 3.05, "refractive_index_at_589_nm": 1.77, "refractive_index_at_589_nm_by_polarisation": {"across c": 1.78, "along c": 1.76}, "birefringence_at_long_wavelengths": 0.014, "birefringence_at_589_nm": 0.018, "abbe_number": 42, "onset_of_direct_absorption_at_1_per_μm_eV": 5.01, "onset_above_band_gap_eV": 0.27, "onset_of_direct_absorption_at_10_per_μm_eV": 5.57, "direct_absorption_at_589_nm_per_μm": 0, "efficiency_of_an_ideal_solar_cell_0.5_μm_thick_by_direct_absorption_percent": 0.0}, "ground_state": {"method": "r²SCAN+rVV10", "program": "dft", "energy_above_hull_meV_per_atom": 34, "magnetic_order": "none"}, "notes_on_the_results": {"notes": ["Every transition is moved up by 0.99 eV, which makes the least direct gap 4.92 eV, as in HSE06. The band gap in HSE06 is 4.74 eV, and without phonons nothing is absorbed between the two.", "The transition across r²SCAN+rVV10's least direct gap, at Γ, is weak: its Kane energy 2|p|²/m is 0.47 eV, as a mean over polarisations (0.70 across c and 0.00 along c). That is summed over the 2 transitions within about 0.03 eV of the lowest. The first transition at that point whose mean Kane energy is 1 eV or more lies 0.18 eV higher.", "Some polarisation reaches 1 per μm at 4.98 eV, and at 5.65 eV all of them do, a spread of 0.68 eV. By axis, it is first reached at 4.98 eV across c and 5.65 eV along c.", "Up to 12 eV, the mean ε₂, smoothed by 0.1 eV, has peaks of 4.2 at 8.7 eV and 3.5 at 11.3 eV.", "The onsets share the error of HSE06's gap. In our tests on crystals other than halides to which it gave 4 to 6 eV, HSE06 missed 14 measured band gaps by 0.4 eV on average, nearly always too narrow, and 28 edges of absorption by as much, either way."]}, "run_times": {"this_property": ["HSE06 single point with band energies (8 atoms, 50 k-points, bands at 5 k-points): 21 s on 16 vCPUs (Intel Xeon).", "r²SCAN+rVV10 single point with independent-particle optics (8 atoms, 144 k-points, 62 bands, k·p interpolation between the k-points): 38 s on 4 vCPUs (Intel Xeon).", "r²SCAN+rVV10 single point with independent-particle optics (8 atoms, 144 k-points, 1 k-point for the optics, 21 empty bands): 22 s on 4 vCPUs (Intel Xeon).", "Together these used 9.6 vCPU-minutes."]}}